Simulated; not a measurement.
{"material": "amorphous SiO₂/largely crystalline HfO₂ with an oxide layer of 50% Tb and 50% Zr", "family": "dipole layers between amorphous silica and largely crystalline hafnia", "design": {"dopant": "Zr", "codopant": "Tb", "share": 50}, "added_cations_1e14_per_cm2": {"Tb": 3.63, "Zr": 3.63}, "method": "Learned potentials made this structure. NEP89 quenched the two films, and PET-MAD relaxed them, and then, with every mass set to 25 u, melted the middle of the stack at 5000 K, held it at 3200 K for 4.5 ps, cooled it to 1400 K in 9 ps and then to 100 K, and relaxed it. r²SCAN in our DFT code at 500 eV (PAW, Γ point, dipole correction) then relaxed it for up to 12 steps, towards 0.12 eV/Å. Atoms tagged 0 stayed where the potentials put them, and those tagged 2 moved as one body. The undoped stacks' and crystalline oxides' values were calculated beforehand in our DFT code, with the same PAW files. A threshold shift is the vacuum step of a blank, which is the same stack with a layer of HfO₂, less this stack's. The learned potential is poor for open 4f shells, so it melted Y in place of Tb, and only the DFT relaxation tells the two apart. There Tb is trivalent, with its 4f electrons held in the core, so their levels are left out of the gap.", "check_against_measurements": "This method missed its check: for six elements, differences between mean shifts were 0.32 V off, where 0.25 was allowed and predicting no change gives 0.44. That supports a large change's direction, and not its size. The other quantities are unchecked. No measured shift was compared for Tb. No measured shift was compared for Zr.", "limits": "There is no silicon channel, gate metal or fixed charge, and the layer was put at the interface by hand. The potentials have no explicit long-range electrostatics. PET-MAD's energies favour large dipoles more than r²SCAN's do, so it probably exaggerates differences between layers. The slab's free faces can set its gap. The melt's height is fixed by an assumed volume for each oxide, which the added thickness mostly repeats.", "note": "This is one small glass. Its step scatters from glass to glass by 0.6 to 1.2 V, depending on the layer, so only the mean of many is a prediction. A state's shares are as our DFT code divides it among the atoms, and another division would give other shares.", "caution": "Some of these results are doubtful; see the notes after them.", "zero_of_the_shifts": "The blank only adds HfO₂ to HfO₂, which should shift nothing, yet its vacuum step lies 0.26 ± 0.05 V from that of the stack with no layer, for an unknown cause. So the zero of these shifts is unsure by about that much, and those from the blank were mostly more negative than the measured ones.", "threshold_shift_of_all_cells_V": {"mean": -0.348, "standard_error": 0.06, "cells": 125, "mean_from_the_stack_with_no_layer": -0.085}, "r2SCAN": {"vacuum_step_hafnia_less_silica_eV": -1.927, "slab_gap_eV": 3.663, "highest_filled_state_shares": {"Si": 0.04, "O": 0.95, "Hf": 0.0, "Tb": 0.01, "Zr": 0.0}, "lowest_empty_state_shares": {"Si": 0.0, "O": 0.4, "Hf": 0.6, "Tb": 0.0, "Zr": 0.0}, "threshold_shift_V": 0.4, "largest_force_left_eV_per_angstrom": 0.111, "dopants": {"Tb": {"effective_coordination_number": 5.0, "oxygen_bond_angstrom": 2.263, "share_of_its_oxygens_on_Si": 0.33, "share_of_its_oxygens_on_Hf": 0.61}, "Zr": {"effective_coordination_number": 4.8, "oxygen_bond_angstrom": 2.053, "share_of_its_oxygens_on_Si": 0.42, "share_of_its_oxygens_on_Hf": 0.63}}, "Si_O_Si_bridges": 40, "oxygens_on_one_Si": 16, "O_O_bonds": 0}, "structure_from_the_learned_potentials": {"cell_angstrom": [10.5, 10.5, 29.0], "elements": "Si O O O O O O O O O Si O Si O O Si Si Si O O O O Si O O O O O Si O O Si O O O Si Si O O O O O O O O Si O Si O O Si Si Si O Si Si Si Si O O Si O O Si O O O Si O O Si O O O Hf Hf Hf O O Hf Hf O O O O Hf O O O Hf O O Hf O O O Hf O O Hf Hf Hf O Hf O O O O Hf O Hf O O O Hf Hf O O O O Hf O Hf O Hf O O O O Hf O O O O O O O Hf O O O O Hf Hf O Tb O Zr O Tb O O O O O O Zr O Tb O O O Tb O Zr Zr", "tags": "1011111110001011000010010010010011111100010010001011111110001100110001112112111111112222111212121212212112212222211121222121221212221121112112221111111111111111111111", "positions_angstrom": [[7.478, 4.268, 16.788], [1.604, 3.578, 8.565], [8.993, 1.782, 9.257], [1.88, 1.189, 12.178], [7.506, 5.838, 16.469], [8.106, 9.8, 9.876], [7.802, 1.31, 11.477], [5.838, 4.874, 10.428], [5.567, 10.21, 10.592], [5.848, 6.997, 8.928], [1.526, 3.075, 7.032], [8.261, 9.441, 5.301], [8.844, 2.411, 10.722], [1.726, 1.472, 6.967], [9.796, 7.292, 11.71], [10.116, 6.7, 10.225], [8.939, 3.014, 5.947], [4.393, 4.19, 6.974], [9.164, 0.213, 7.424], [5.529, 4.785, 5.916], [3.535, 1.246, 10.109], [5.599, 0.946, 6.129], [9.341, 0.075, 5.806], [1.791, 9.142, 12.596], [7.541, 5.536, 7.485], [2.897, 3.779, 6.368], [4.244, 2.065, 12.622], [0.413, 10.182, 5.544], [8.28, 0.438, 8.744], [6.384, 3.892, 12.898], [4.138, 5.215, 8.207], [7.196, 8.347, 5.933], [2.424, 3.461, 11.004], [7.101, 9.327, 12.362], [0.662, 10.158, 10.398], [0.888, 10.437, 12.024], [1.45, 9.147, 9.398], [7.223, 3.171, 15.71], [1.435, 9.415, 7.784], [3.192, 10.084, 5.896], [8.231, 4.339, 5.244], [10.086, 0.155, 12.913], [5.116, 2.912, 7.67], [6.744, 0.899, 8.459], [8.685, 6.736, 9.43], [7.1, 5.345, 5.926], [7.702, 2.66, 6.971], [7.386, 6.855, 8.429], [3.035, 9.157, 10.006], [7.171, 6.848, 5.245], [1.06, 3.76, 10.148], [4.88, 5.82, 9.53], [3.1, 2.037, 11.517], [8.12, 3.827, 10.876], [4.231, 10.346, 9.705], [8.859, 6.705, 12.922], [7.14, 10.303, 11.12], [1.708, 10.411, 6.528], [7.702, 8.119, 7.462], [9.097, 1.572, 5.155], [3.641, 4.306, 16.231], [2.163, 4.373, 15.558], [4.488, 10.1, 8.125], [6.295, 1.896, 7.268], [0.817, 7.675, 9.641], [7.107, 0.492, 14.473], [5.653, 8.899, 5.951], [4.717, 10.113, 6.516], [10.487, 3.394, 6.458], [10.445, 2.786, 10.893], [6.93, 4.644, 11.632], [3.786, 6.469, 10.486], [4.648, 5.926, 23.845], [8.828, 5.823, 19.774], [8.488, 7.555, 16.102], [6.087, 9.429, 22.318], [10.169, 2.341, 18.409], [10.213, 6.311, 16.429], [9.13, 0.354, 18.665], [7.504, 0.786, 19.728], [2.548, 7.76, 19.651], [1.046, 9.479, 20.118], [3.589, 2.446, 19.919], [3.579, 5.874, 19.748], [2.207, 5.928, 23.793], [0.837, 2.428, 22.313], [9.899, 9.427, 23.844], [4.972, 0.678, 22.027], [3.642, 9.506, 19.71], [4.905, 6.098, 18.21], [3.609, 0.947, 17.813], [10.221, 7.678, 22.03], [2.776, 9.246, 14.506], [4.974, 7.677, 22.031], [1.053, 7.673, 18.29], [10.223, 4.178, 22.029], [10.458, 9.418, 18.117], [2.207, 2.428, 23.786], [4.563, 5.599, 16.242], [8.753, 4.176, 23.422], [6.09, 2.427, 22.323], [7.615, 4.171, 19.739], [9.899, 5.927, 23.844], [7.521, 7.526, 19.739], [2.153, 6.28, 13.037], [4.973, 4.176, 22.03], [2.248, 0.675, 21.831], [10.31, 2.039, 16.377], [0.838, 5.928, 22.318], [2.207, 9.431, 23.791], [3.501, 4.175, 23.419], [7.458, 2.43, 23.8], [7.501, 4.173, 21.838], [6.262, 4.161, 18.044], [2.315, 4.171, 19.717], [10.353, 5.984, 18.422], [7.5, 0.683, 21.838], [1.594, 0.232, 15.021], [7.5, 7.677, 21.837], [4.648, 9.427, 23.842], [3.501, 0.676, 23.416], [3.48, 4.016, 17.898], [6.087, 5.926, 22.32], [3.697, 7.661, 17.926], [3.502, 7.676, 23.42], [7.457, 9.431, 23.791], [1.089, 5.905, 20.169], [2.251, 4.179, 21.832], [6.799, 9.423, 20.179], [8.752, 7.677, 23.42], [9.901, 2.426, 23.842], [10.221, 0.677, 22.026], [6.195, 7.601, 18.305], [8.959, 7.926, 18.333], [4.648, 2.425, 23.845], [8.739, 3.984, 17.856], [1.13, 0.691, 18.094], [2.47, 0.636, 19.686], [7.458, 5.928, 23.793], [9.742, 9.306, 16.225], [6.296, 5.847, 20.158], [2.25, 7.677, 21.836], [0.838, 9.428, 22.317], [8.753, 0.677, 23.421], [9.88, 5.784, 13.79], [2.064, 1.793, 16.242], [8.769, 2.504, 19.909], [3.048, 7.558, 11.914], [1.931, 7.736, 15.346], [5.816, 2.358, 14.14], [6.245, 2.493, 20.142], [4.322, 8.399, 13.22], [6.809, 8.677, 16.065], [1.038, 2.383, 20.119], [6.243, 0.823, 18.158], [4.252, 2.847, 15.828], [6.256, 9.217, 14.198], [7.588, 6.042, 12.17], [9.437, 0.548, 14.897], [8.255, 7.743, 14.078], [0.371, 5.25, 10.234], [4.489, 9.843, 15.403], [5.045, 9.448, 17.557], [0.809, 4.144, 18.296], [1.125, 6.022, 14.762], [4.925, 2.381, 18.395]]}, "structure_after_r2SCAN": {"cell_angstrom": [10.5, 10.5, 29.0], "elements": "Si O O O O O O O O O Si O Si O O Si Si Si O O O O Si O O O O O Si O O Si O O O Si Si O O O O O O O O Si O Si O O Si Si Si O Si Si Si Si O O Si O O Si O O O Si O O Si O O O Hf Hf Hf O O Hf Hf O O O O Hf O O O Hf O O Hf O O O Hf O O Hf Hf Hf O Hf O O O O Hf O Hf O O O Hf Hf O O O O Hf O Hf O Hf O O O O Hf O O O O O O O Hf O O O O Hf Hf O Tb O Zr O Tb O O O O O O Zr O Tb O O O Tb O Zr Zr", "tags": "1011111110001011000010010010010011111100010010001011111110001100110001112112111111112222111212121212212112212222211121222121221212221121112112221111111111111111111111", "positions_angstrom": [[7.384, 4.234, 16.57], [1.604, 3.578, 8.565], [8.995, 1.777, 9.262], [1.833, 1.158, 12.118], [7.35, 5.776, 16.165], [8.086, 9.797, 9.87], [7.746, 1.322, 11.457], [5.795, 4.804, 10.358], [5.525, 10.271, 10.583], [5.848, 6.997, 8.928], [1.526, 3.075, 7.032], [8.261, 9.441, 5.301], [8.82, 2.41, 10.717], [1.726, 1.472, 6.967], [9.769, 7.278, 11.668], [10.123, 6.704, 10.194], [8.939, 3.014, 5.947], [4.393, 4.19, 6.974], [9.164, 0.213, 7.424], [5.529, 4.785, 5.916], [3.478, 1.273, 10.043], [5.599, 0.946, 6.129], [9.341, 0.075, 5.806], [1.585, 9.108, 12.497], [7.541, 5.536, 7.485], [2.897, 3.779, 6.368], [4.165, 2.049, 12.559], [0.413, 10.182, 5.544], [8.28, 0.438, 8.744], [6.325, 3.927, 12.859], [4.138, 5.215, 8.207], [7.196, 8.347, 5.933], [2.378, 3.472, 11.002], [7.03, 9.286, 12.297], [0.594, 10.204, 10.308], [0.779, 10.458, 11.941], [1.436, 9.181, 9.382], [7.258, 3.039, 15.57], [1.435, 9.415, 7.784], [3.192, 10.084, 5.896], [8.231, 4.339, 5.244], [9.949, 0.254, 12.759], [5.116, 2.912, 7.67], [6.744, 0.899, 8.459], [8.718, 6.754, 9.383], [7.1, 5.345, 5.926], [7.702, 2.66, 6.971], [7.386, 6.855, 8.429], [3.004, 9.195, 10.001], [7.171, 6.848, 5.245], [1.03, 3.763, 10.127], [4.879, 5.814, 9.505], [3.03, 2.032, 11.453], [8.09, 3.821, 10.857], [4.199, 10.374, 9.686], [8.786, 6.632, 12.802], [7.102, 10.309, 11.091], [1.708, 10.411, 6.528], [7.702, 8.119, 7.462], [9.097, 1.572, 5.155], [3.504, 4.29, 16.059], [2.035, 4.256, 15.373], [4.488, 10.1, 8.125], [6.295, 1.896, 7.268], [0.887, 7.681, 9.714], [6.875, 0.454, 14.346], [5.653, 8.899, 5.951], [4.717, 10.113, 6.516], [10.487, 3.394, 6.458], [10.414, 2.811, 10.902], [6.873, 4.628, 11.568], [3.778, 6.453, 10.454], [4.406, 5.893, 23.611], [8.599, 5.806, 19.582], [8.303, 7.533, 15.925], [5.845, 9.396, 22.084], [9.988, 2.31, 18.215], [10.019, 6.275, 16.227], [8.942, 0.32, 18.488], [7.288, 0.762, 19.489], [2.318, 7.733, 19.44], [0.825, 9.449, 19.901], [3.369, 2.427, 19.666], [3.348, 5.867, 19.584], [1.965, 5.895, 23.559], [0.595, 2.395, 22.079], [9.657, 9.395, 23.61], [4.73, 0.646, 21.793], [3.424, 9.477, 19.515], [4.674, 6.058, 18.024], [3.426, 0.898, 17.611], [9.979, 7.645, 21.796], [2.56, 9.143, 14.378], [4.732, 7.644, 21.797], [0.843, 7.634, 18.074], [9.981, 4.146, 21.795], [10.262, 9.389, 17.901], [1.965, 2.395, 23.552], [4.39, 5.6, 16.018], [8.511, 4.143, 23.188], [5.848, 2.395, 22.089], [7.401, 4.152, 19.512], [9.657, 5.894, 23.61], [7.302, 7.492, 19.503], [1.968, 6.222, 12.89], [4.731, 4.144, 21.796], [2.006, 0.642, 21.597], [10.146, 2.034, 16.197], [0.596, 5.896, 22.084], [1.965, 9.398, 23.557], [3.258, 4.142, 23.185], [7.216, 2.398, 23.566], [7.259, 4.14, 21.604], [6.136, 4.119, 17.782], [2.128, 4.154, 19.502], [10.133, 5.921, 18.214], [7.258, 0.65, 21.604], [1.384, 0.128, 14.882], [7.258, 7.644, 21.603], [4.406, 9.394, 23.608], [3.259, 0.643, 23.182], [3.357, 4.095, 17.732], [5.845, 5.894, 22.086], [3.504, 7.626, 17.743], [3.26, 7.643, 23.186], [7.215, 9.398, 23.557], [0.849, 5.867, 19.951], [2.009, 4.146, 21.598], [6.552, 9.394, 19.913], [8.51, 7.644, 23.186], [9.659, 2.393, 23.608], [9.979, 0.644, 21.792], [6.037, 7.506, 18.033], [8.77, 7.9, 18.145], [4.406, 2.392, 23.611], [8.63, 4.05, 17.676], [0.942, 0.66, 17.881], [2.273, 0.611, 19.466], [7.216, 5.896, 23.559], [9.512, 9.319, 16.047], [6.053, 5.808, 19.925], [2.008, 7.644, 21.602], [0.596, 9.395, 22.083], [8.511, 0.644, 23.187], [9.74, 5.581, 13.593], [1.885, 1.741, 16.026], [8.538, 2.483, 19.664], [2.85, 7.51, 11.764], [1.737, 7.623, 15.209], [5.711, 2.345, 14.058], [6.015, 2.466, 19.908], [4.12, 8.359, 13.074], [6.59, 8.622, 15.845], [0.814, 2.347, 19.909], [6.073, 0.826, 17.897], [4.183, 2.824, 15.79], [6.003, 9.197, 14.03], [7.491, 6.069, 12.018], [9.173, 0.593, 14.735], [8.256, 7.685, 13.945], [0.36, 5.257, 10.178], [4.264, 9.816, 15.246], [4.881, 9.405, 17.371], [0.669, 4.104, 18.068], [0.95, 5.904, 14.596], [4.731, 2.352, 18.133]]}, "notes_on_the_results": {"known_limit": "Where our DFT code holds a lanthanide's 4f shell in the core, it uses pslibrary's PAW files with an added f projector. That projector was set by agreement with VASP, so a repeat in VASP isn't wholly independent. "}, "run_times": ["melt and quench of 2 cells with the learned potential PET-MAD, 64 runs (166 atoms): 2,493 to 5,575 s each on 4 vCPUs (AMD EPYC, Intel Xeon).", "r²SCAN relaxation in our DFT code, 127 runs (166 atoms): 112 to 939 s each on 16 vCPUs (AMD EPYC, Intel Xeon).", "HSE06 single point in our DFT code, 4 runs (166 atoms): 434 to 899 s each on 16 vCPUs (AMD EPYC, Intel Xeon)."]}